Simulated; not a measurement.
{"formula": "Tl2PbPaBr8", "space_group": "P2/m", "property": "band gap", "method": {"name": "HSE06, without phonons or spin–orbit coupling", "program": "dft", "known_error": "We have no test on such magnets, and in our tests on four magnetic dioxides of actinides HSE06 missed the measured gap by 0.3 eV on average."}, "notes": ["Spin–orbit coupling, which is left out, splits a partly filled f shell, and may change this gap markedly.", "Coordinates of k are in the reciprocal axes of the conventional cell.", "The remaining notes are on the crystal's structure and ground state.", "Few compounds of Pa have been made, so a missing competing phase is likelier than usual.", "A partly filled 5f shell has several states in r²SCAN, and a calculation can end in one that is up to 0.1 eV per atom above the lowest, with another gap and another ranking of the magnetic orders.", "r²SCAN puts the filled 5f levels of protactinium too high and the empty ones too low, so the real gap may be much wider than r²SCAN's, as it was by 1.5 to 2 eV in our tests of three dioxides.", "r²SCAN+rVV10 can choose the wrong magnetic order, or give one to a crystal that really has none."], "caution": "The crystal's structure or ground state is in some doubt; see the notes after the results.", "structure": {"cell": {"a": 6.636, "b": 8.864, "c": 7.791, "beta": 89.76}, "sites": [["Tl", "2i", 0, 0.2454, 0], ["Pb", "1g", 0.5, 0, 0.5], ["Pa", "1h", 0.5, 0.5, 0.5], ["Br", "2m", 0.2614, 0, 0.1811], ["Br", "2n", 0.2992, 0.5, 0.1906], ["Br", "4o", 0.2456, 0.2683, 0.6256]], "relaxed_in": "r²SCAN+rVV10", "starting_structure": "a calculated one from the Alexandria database"}, "values": {"band_gap_eV": 3.21, "gap_type": "direct", "valence_top_at": "zone-boundary point k = (0.5, 0, 0)", "conduction_bottom_at": "zone-boundary point k = (0.5, 0, 0)", "least_direct_gap_eV": 3.21, "band_gap_with_spin_orbit_eV": null}, "ground_state": {"method": "r²SCAN+rVV10", "program": "dft", "energy_above_hull_meV_per_atom": 79, "band_gap_eV": 1.19, "band_gap_with_spin_orbit_eV": 0.96, "magnetic_order": "ferromagnetic", "kind_of_order_is_decided_in_this_method": false}, "notes_on_the_results": {"notes": ["Both edges belong to the majority spin.", "The valence bands are as high at the zone-boundary point k = (0, 0.5, 0.5), to within 0.01 eV.", "HSE06 with spin–orbit coupling isn't set up here for magnets. The change that the coupling makes in r²SCAN+rVV10 would leave a gap of 2.98 eV, but what it does to this partly filled shell there needn't hold in HSE06.", "The remaining notes are on the crystal's structure and ground state.", "The ground state's moments on protactinium are the spins alone, without the orbital moments that spin–orbit coupling brings. The real moments on protactinium, and their order, may be quite different, or they may vanish.", "The magnetic order is undecided, since the lowest states are too close to rank with confidence."]}, "run_times": {"this_property": ["HSE06 single point with band energies, 2 runs (12 atoms, 16 k-points, bands at 6 k-points, spin-polarised): 7.4 to 7.9 min each on 16 vCPUs (Intel Xeon).", "PBEsol+U single point, 2 runs (12 atoms, 8 k-points, spin-polarised): 20 to 31 s each on 4 vCPUs (Intel Xeon).", "PBEsol+U search for the lowest filling of the orbitals (12 atoms, 8 k-points, spin-polarised, light settings): 59 s on 4 vCPUs (Intel Xeon).", "Together these used 4.2 vCPU-hours."]}}